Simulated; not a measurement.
{"formula": "Au2Bi", "space_group": "Fd-3m", "property": "orbital make-up of the electronic states", "method": {"name": "r²SCAN, with Löwdin's projections of the states", "program": "our DFT code", "known_error": "In our tests on 61 crystals, our DFT code and VASP agreed within 0.05 eV on a centre and 1 point on a share nine times in ten, but another choice of orbitals often changes a share by 10 to 60% of itself, and typically moves a centre by 0.1 eV, or by 0.3 for an early metal's d and 0.7 for a metal's p."}, "notes": ["Our DFT code projects the states on free atoms' orbitals, made orthogonal by Löwdin's method, and our own script averages over energy, so counts and shares are approximate.", "A shell's centre is the mean energy of the middle 80% of its filled states, over all its element's atoms, and its marks are the means around their 10% and 90% points. Its count includes its share of the bonds, so a formally empty shell has one too.", "Energies are from the Fermi level, and states are counted down to −12 eV, or −17 for Bi 6s and Bi 6p. A shell may have gaps between its marks, so its centre is a mean and needn't be a level. Weight in a distant band can pull a mark far out, and the centre too.", "Densities of states are of both spins, and are converged to about 5%, except beside narrow peaks and in dips. Those at the Fermi level are averaged over about 0.1 eV, so beside a steep edge they take in its tail.", "The rest of the states lies in shells that aren't named, such as most elements' outer s, or in no orbital, as between the atoms. Most metals' empty p shells aren't projected on, so their neighbours' counts and shares take in part of that weight.", "These states are calculated without spin–orbit coupling, which would split Au 5d and Bi 6p."], "structure": {"origin_choice": 2, "cell": {"a": 8.026}, "sites": [["Au", "16c", 0, 0, 0], ["Bi", "8b", 0.375, 0.375, 0.375]], "relaxed_in": "r²SCAN", "starting_structure": "a measured one from the Crystallography Open Database"}, "values": {"filled_shells": {"Au 5d": {"electrons_per_atom": 9.7, "centre_eV": -4.33, "lower_mark_eV": -6.0, "upper_mark_eV": -2.5}, "Bi 6s": {"electrons_per_atom": 2.0, "centre_eV": -10.91, "lower_mark_eV": -12.5, "upper_mark_eV": -4.5}, "Bi 6p": {"electrons_per_atom": 3.1, "centre_eV": -3.33, "lower_mark_eV": -7.0, "upper_mark_eV": -0.6}}, "states_at_the_fermi_level_per_eV_per_atom": 0.21, "mean_states_per_eV_per_atom_in_ranges_from_the_fermi_level": {"−1.5 to 0 eV": 0.38, "−0.3 to 0 eV": 0.24, "0 to 0.3 eV": 0.2, "0 to 1.5 eV": 0.3}, "shares_at_the_fermi_level_percent": {"Bi 6p": 59, "Au 5d": 12, "Bi 6s": 3, "the rest": 27}, "states_at_the_fermi_level_per_eV_per_atom_of_its_element": {"Au 5d": 0.037, "Bi 6s": 0.017, "Bi 6p": 0.37}}, "ground_state": {"method": "r²SCAN", "program": "our DFT code", "energy_above_hull_meV_per_atom": 27, "magnetic_order": "none"}, "notes_on_the_results": {"notes": ["Within 1.5 eV of the Fermi level the density of states, per eV and atom and averaged over about 0.1 eV, is highest (1.43) at the lower end of that range. Within 1.5 eV of the Fermi level it is lowest (0.14) at −1.00 eV."]}, "run_times": {"this_property": ["Our DFT code, r²SCAN single point with density of states (6 atoms, 8×8×8 k-mesh, 14×14×14 k-mesh for the density of states): 15 s on 4 vCPUs (AMD EPYC)."]}}